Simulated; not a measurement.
{"formula": "Y3Cu11", "space_group": "Immm", "property": "electric field gradients and quadrupole couplings", "method": {"name": "r²SCAN", "program": "dft", "known_error": "In our tests on 74 crystals, 83 quadrupole couplings of various elements lay typically 10% from the measured ones, and within 25% four times in five, though small ones can be far off."}, "notes": ["The gradients are for atoms at rest. Vzz is the tensor's principal value of largest size. A coupling is the size of eQVzz/h, for the isotope's tabulated quadrupole moment Q (Stone, IAEA, INDC(NDS)-0833, 2021). A site's number counts its element's sites in the structure's order."], "caution": "Some of these results are doubtful; see the notes after them.", "structure": {"cell": {"a": 4.105, "b": 8.697, "c": 12.121}, "sites": [["Y", "2a", 0, 0, 0], ["Y", "4i", 0, 0, 0.3068], ["Cu", "2d", 0.5, 0, 0.5], ["Cu", "4h", 0, 0.2092, 0.5], ["Cu", "8l", 0, 0.2801, 0.1203], ["Cu", "8l", 0, 0.3545, 0.3244]], "relaxed_in": "r²SCAN", "starting_structure": "a calculated one from the Alexandria database"}, "values": {"sites": {"Y1": {"Vzz_1e21_V_per_m2": 3.49, "asymmetry": 0.66}, "Y2": {"Vzz_1e21_V_per_m2": -3.97, "asymmetry": 0.75}, "Cu1": {"Vzz_1e21_V_per_m2": -2.32, "asymmetry": 0.53, "Vzz_axis": "along b", "isotope": "63Cu", "quadrupole_coupling_size_MHz": 12.4, "highest_NQR_line_MHz": 6.46}, "Cu2": {"Vzz_1e21_V_per_m2": 3.28, "asymmetry": 0.09, "Vzz_axis": "along b", "isotope": "63Cu", "quadrupole_coupling_size_MHz": 17.4, "highest_NQR_line_MHz": 8.73}, "Cu3": {"Vzz_1e21_V_per_m2": 4.26, "asymmetry": 0.16, "Vzz_axis": "at 66° to its shortest bond (to Cu)", "isotope": "63Cu", "quadrupole_coupling_size_MHz": 22.6, "highest_NQR_line_MHz": 11.4}, "Cu4": {"Vzz_1e21_V_per_m2": -2.17, "asymmetry": 0.13, "Vzz_axis": "at 57° to its shortest bond (to Cu)", "isotope": "63Cu", "quadrupole_coupling_size_MHz": 11.6, "highest_NQR_line_MHz": 5.8}}}, "ground_state": {"method": "r²SCAN", "program": "dft", "energy_above_hull_meV_per_atom": 28, "magnetic_order": "none"}, "notes_on_the_results": {"notes": ["At Cu1, a coarser mesh of k-points changes the gradient by 6%.", "At Cu2, a coarser mesh of k-points changes the gradient by 6%.", "At Cu4, a coarser mesh of k-points changes the gradient by 7%.", "By Löwdin's projections, Cu1's d orbitals hold 9.77 electrons, and dxy + dx²−y² − (dxz + dyz)/2 − dz² is 0.00, with z along the axis of Vzz; Cu2's d orbitals hold 9.77 electrons, and dxy + dx²−y² − (dxz + dyz)/2 − dz² is −0.02, with z along the axis of Vzz; Cu3's d orbitals hold 9.76 electrons, and dxy + dx²−y² − (dxz + dyz)/2 − dz² is +0.01, with z along the axis of Vzz. These counts move charge from anions to cations, so they compare only between sites with like neighbours, and to about 0.03 electron. A positive imbalance makes Vzz more positive, but uneven p orbitals, which aren't counted, often outweigh it.", "At Y1 and Y2, a coarser mesh of k-points may change the gradient by up to a quarter, or by 0.04 × 10²¹ V/m² where it is small."]}, "run_times": {"this_property": ["r²SCAN single point with electric field gradients, 2 runs (14 atoms): 29 s (384 k-points) and 32 s (864 k-points) on 16 vCPUs (AMD EPYC).", "r²SCAN single point (14 atoms, 384 k-points): 28 s on 16 vCPUs (AMD EPYC).", "Together these used 24 vCPU-minutes."]}}